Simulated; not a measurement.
{"formula": "SrIrGa", "space_group": "P-6m2", "property": "orbital make-up of the electronic states", "method": {"name": "r²SCAN, with Löwdin's projections of the states", "program": "our DFT code", "known_error": "In our tests on 61 crystals, our DFT code and VASP agreed within 0.05 eV on a centre and 1 point on a share nine times in ten, but another choice of orbitals often changes a share by 10 to 60% of itself, and typically moves a centre by 0.1 eV, or by 0.3 for an early metal's d and 0.7 for a metal's p."}, "notes": ["Our DFT code projects the states on free atoms' orbitals, made orthogonal by Löwdin's method, and our own script averages over energy, so counts and shares are approximate.", "A shell's centre is the mean energy of the middle 80% of its filled states, over all its element's atoms, and its marks are the means around their 10% and 90% points. Its count includes its share of the bonds, so a formally empty shell has one too.", "Energies are from the Fermi level, and states are counted down to −12 eV, or −17 for Ga 4s and Ga 4p. A shell may have gaps between its marks, so its centre is a mean and needn't be a level. Weight in a distant band can pull a mark far out, and the centre too.", "Densities of states are of both spins, and are converged to about 5%, except beside narrow peaks and in dips. Those at the Fermi level are averaged over about 0.1 eV, so beside a steep edge they take in its tail.", "The rest of the states lies in shells that aren't named, such as most elements' outer s, or in no orbital, as between the atoms. Most metals' empty p shells aren't projected on, so their neighbours' counts and shares take in part of that weight.", "The empty d shell of Sr is projected on for the shares, and not for the counts.", "The d shell of Sr is wide enough to take in part of the neighbours' states, so its weight at the Fermi level can be too high.", "These states are calculated without spin–orbit coupling, which would split Ir 5d."], "structure": {"cell": {"a": 4.221, "c": 4.604}, "sites": [["Sr", "1a", 0, 0, 0], ["Ir", "1d", "1/3", "2/3", 0.5], ["Ga", "1f", "2/3", "1/3", 0.5]], "relaxed_in": "r²SCAN", "starting_structure": "a calculated one from the Alexandria database"}, "values": {"filled_shells": {"Ir 5d": {"electrons_per_atom": 8.4, "centre_eV": -2.22, "lower_mark_eV": -3.6, "upper_mark_eV": -1.3}, "Ga 4s": {"electrons_per_atom": 1.4, "centre_eV": -6.82, "lower_mark_eV": -7.9, "upper_mark_eV": -2.8}, "Ga 4p": {"electrons_per_atom": 2.3, "centre_eV": -2.9, "lower_mark_eV": -4.1, "upper_mark_eV": -0.8}}, "states_at_the_fermi_level_per_eV_per_atom": 0.39, "mean_states_per_eV_per_atom_in_ranges_from_the_fermi_level": {"−1.5 to 0 eV": 0.43, "−0.3 to 0 eV": 0.35, "0 to 0.3 eV": 0.46, "0 to 1.5 eV": 0.64}, "shares_at_the_fermi_level_percent": {"Ir 5d": 33, "Ga 4p": 31, "Sr 4d": 19, "Ga 4s": 4, "the rest": 13}, "states_at_the_fermi_level_per_eV_per_atom_of_its_element": {"Sr 4d": 0.22, "Ir 5d": 0.39, "Ga 4s": 0.049, "Ga 4p": 0.36}}, "ground_state": {"method": "r²SCAN", "program": "our DFT code", "energy_above_hull_meV_per_atom": 58, "magnetic_order": "none"}, "notes_on_the_results": {"notes": ["Within 1.5 eV of the Fermi level the density of states, per eV and atom and averaged over about 0.1 eV, is highest (1.01) at the lower end of that range. Within 1.5 eV of the Fermi level it is lowest (0.29) at −0.80 eV.", "The remaining notes are on the crystal's structure and ground state.", "The crystal lies 58 meV per atom above another structure of this formula, one from OQMD in space group P4/nmm."]}, "run_times": {"this_property": ["Our DFT code, r²SCAN single point with density of states, 2 runs (3 atoms, 800 k-points, 4,536-point k-mesh for the density of states): 20 to 45 s each on 4 vCPUs (Intel Xeon).", "Of these, the runs added for the analysis of the shells (methods run: r²SCAN) used 3.0 vCPU-minutes.", "Of these, the runs added for the analysis of the Fermi level (methods run: r²SCAN) used 80 vCPU-seconds.", "A calculation may also rest on runs that weren't added for it."]}}